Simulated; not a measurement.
{"formula": "Sc3SeBr4Cl3", "space_group": "P3m1", "property": "band gap", "method": {"name": "HSE06, without phonons or spin–orbit coupling, but for the values that name the coupling", "program": "dft", "known_error": "In our tests on 150 semiconductors to which it gave 1 to 4 eV, HSE06 missed the measured gap by 0.3 eV on average, and was up to about 1 eV too narrow in ionic ones."}, "notes": ["HSE06's band edges were sought on its k-mesh, at points where the ground state's bands lie at or near their edges, and where its own levels pointed to a narrower gap. So a place that symmetry doesn't fix is usually taken from those bands, and is only rough.", "The change that spin–orbit coupling makes to the gap is from HSE06 made self-consistent with it.", "In our tests on 16 gaps under 4 eV, HSE06 with the coupling was 0.2 eV narrower than measured on average, and it can be 1 eV narrower in an ionic crystal.", "Coordinates of k are in the reciprocal axes of the conventional cell."], "structure": {"cell": {"a": 7.559, "c": 6.11}, "sites": [["Sc", "3d", 0.1588, 0.8412, 0], ["Se", "1a", 0, 0, 0.2544], ["Br", "1b", "1/3", "2/3", 0.7396], ["Br", "3d", 0.4984, 0.5016, 0.2351], ["Cl", "3d", 0.8432, 0.1568, 0.7685]], "relaxed_in": "r²SCAN+rVV10", "starting_structure": "a calculated one from the Open Quantum Materials Database"}, "values": {"band_gap_eV": 3.67, "gap_type": "indirect, but nearly direct", "valence_top_at": "near k = (0.1, 0.05, 0)", "conduction_bottom_at": "Γ", "least_direct_gap_eV": 3.69, "least_direct_gap_at": "Γ", "band_gap_with_spin_orbit_eV": 3.53, "gap_type_with_spin_orbit": "direct", "valence_top_with_spin_orbit_at": "Γ", "least_direct_gap_with_spin_orbit_eV": 3.53}, "ground_state": {"method": "r²SCAN+rVV10", "program": "dft", "energy_above_hull_meV_per_atom": 26, "band_gap_eV": 2.84, "magnetic_order": "none"}, "notes_on_the_results": {"notes": ["At their nearest, the two edges' k-points lie 0.12 Å⁻¹ apart."]}, "run_times": {"this_property": ["HSE06 single point with band energies, 2 runs (11 atoms): 38 s (3×3×3 k-mesh, bands at 6 k-points) and 58 s (36 k-points, bands at 4 k-points) on 16 vCPUs (Intel Xeon).", "r²SCAN+SOC single point with band energies (11 atoms, 36 k-points, with a search for the band edges over many further k-points): 8 s on 16 vCPUs (Intel Xeon).", "HSE06+SOC single point with band energies (11 atoms, 3×3×3 k-mesh, bands at 2 k-points): 2.5 min on 16 vCPUs (Intel Xeon).", "r²SCAN single point, 2 runs (11 atoms): 12 s (36 k-points) and 21 s (150 k-points) on 4 vCPUs (Intel Xeon).", "r²SCAN single point with band energies, 4 runs (11 atoms, 36 k-points): from 12 s (bands at 13 k-points) to 26 s (bands at 40 k-points) on 4 vCPUs (Intel Xeon), summing to 70 s.", "Together these used 75 vCPU-minutes."]}}